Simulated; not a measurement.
{"formula": "Cd5OS4", "space_group": "I-4m2", "property": "point defect", "of": {"defect": "F on O's site"}, "method": {"name": "HSE06 supercell at one k-point, with the atoms held where r²SCAN left them after a search in PBEsol, and corrected for its size", "program": "VASP 6.6.1, with our DFT code for the band gap and the permittivities, and pydefect 0.10.1 for the correction"}, "notes": ["Charges from +1 to −1 were calculated, in a supercell of 90 atoms whose images lie 12.3 Å apart. There, at one mean-value k-point, away from Γ, VASP relaxed nine defect structures with PBEsol, and then, with r²SCAN, the best at each charge that the defect held. A relaxation stops, often at its first step in the second functional, once it is predicted to gain under 4 meV more in the first or 8 meV in the second, and that gain is counted. One that runs out of steps may have up to 50 meV left. The size correction (after Kumagai and Oba) uses a static permittivity of 9.7 to 10.2 by axis.", "Only the nearest neighbours are listed, so longer bonds may be left out.", "A shallow level's depth isn't the hybrid's own, since the model takes its mass and permittivity from the study in r²SCAN.", "The remaining notes are on the crystal's structure and ground state.", "The gap of an oxide of Zn, Cd, In or tetravalent Sn in r²SCAN is often half the real one."], "caution": "Some of these results are doubtful; see the notes after them.", "structure": {"cell": {"a": 4.093, "c": 27.639}, "sites": [["Cd", "2a", 0, 0, 0], ["Cd", "4e", 0, 0, 0.2165], ["Cd", "4e", 0, 0, 0.3913], ["O", "2c", 0, 0.5, 0.25], ["S", "4f", 0, 0.5, 0.0543], ["S", "4f", 0, 0.5, 0.6627]], "relaxed_in": "r²SCAN", "starting_structure": "a calculated one, made by putting other elements into a structure from the Materials Project or the Crystallography Open Database and relaxing it with the learned potential PET-OMat"}, "values": {"host_band_gap_eV": 1.74, "stable_charges": [1, 0], "transition_levels": [{"charges": "+1/0", "above_valence_band_eV": 1.72, "below_conduction_band_eV": 0.02, "kind": "shallow donor"}]}, "ground_state": {"method": "r²SCAN", "program": "our DFT code", "energy_above_hull_meV_per_atom": 48, "magnetic_order": "none"}, "notes_on_the_results": {"notes": ["VASP then ran HSE06 on two of the defect's structures and on the perfect cell, with the atoms held. Those are the states that were stable in r²SCAN or might become so, and the hybrid hasn't tested any other charge. The valence-band top is the perfect cell's highest level, moved by r²SCAN's step from its k-point to the true top, and the gap of 1.7 eV is HSE06's by our DFT code.", "As the Fermi level rises through the gap, the defect's charge goes from +1 to 0. (+1/0) is shallow: no deeper state of its electron was found, and a hydrogen-like model with a calculated band mass of 0.16 free-electron masses binds it by roughly 0.022 eV. No negative state was found to be stable in the gap.", "Counting from the valence-band top, the study from r²SCAN's energies, in the same gap, has (+1/0) shallow, about 0.022 eV from the conduction-band bottom by a hydrogen-like model.", "At a charge of +1, it has 4 Cd at 2.46 to 2.54 Å, where O had 4 Cd at 2.25 Å.", "In HSE06 some of the charge is in a band at a charge of 0, so that state is left out.", "At a charge of −1 the extra electrons spread widely from each of the search's usual starting structures that settled in PBEsol, whose conduction band lies too low. So three distorted starting structures were relaxed again at a k-point where that band lies 0.71 eV higher. None gave a settled structure with those electrons localised in the gap. A DX centre isn't ruled out.", "These further numbers aren't settled. A state at a charge of 0 isn't counted, since some of the charge is in a band. If it is counted, then by HSE06's own states, at +1 and 0, (+1/0) lies 0.47 eV inside the conduction band. The energy of so spread an electron depends on the cell. At its one k-point, the perfect crystal's lowest empty level lies 0.72 eV above the conduction-band bottom, and the electron gains up to 0.06 eV by exchange with itself."], "on_the_method": {"known_error": "Twenty donors' levels were 0.13 eV from measured ones on average, but the eight deeper than 0.1 eV were 0.3 off and the worst 1.2."}}, "run_times": {"this_property": ["Our DFT code, r²SCAN single point (10 atoms, 49 k-points): 9 s on 4 vCPUs (AMD EPYC).", "Our DFT code, HSE06 single point with band energies (10 atoms, 81 k-points, bands at 1 k-point): 65 s on 16 vCPUs (AMD EPYC).", "Our DFT code, r²SCAN single point with band energies (10 atoms, 147 k-points, bands at 4 k-points): 14 s on 4 vCPUs (AMD EPYC).", "Our DFT code, r²SCAN DFPT Γ-point phonons, permittivity and Born charges with their ground state (10 atoms, 128 k-points, further k-points of its own for the field's response): 92 s on 16 vCPUs (AMD EPYC).", "pydefect, finite-size charge corrections, 9 runs: 2 to 3 s each on 4 vCPUs (AMD EPYC), summing to 26 s.", "Its runs, timed or not, include those on the perfect crystal, and the semilocal search for the defect's structures."]}}